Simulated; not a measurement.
{"material": "amorphous SiO₂/largely crystalline HfO₂ with an oxide layer of 50% Li and 50% Lu", "family": "dipole layers between amorphous silica and largely crystalline hafnia", "design": {"dopant": "Li", "codopant": "Lu", "share": 50}, "added_cations_1e14_per_cm2": {"Li": 3.63, "Lu": 3.63}, "method": "Learned potentials made this structure. NEP89 quenched the two films, and PET-MAD relaxed them, and then, with every mass set to 25 u, melted the middle of the stack at 5000 K, held it at 3200 K for 4.5 ps, cooled it to 1400 K in 9 ps and then to 100 K, and relaxed it. r²SCAN at 500 eV (PAW, Γ point, dipole correction) then relaxed it for up to 12 steps, towards 0.12 eV/Å. Atoms tagged 0 stayed where the potentials put them, and those tagged 2 moved as one body. The undoped stacks' and crystalline oxides' values were calculated beforehand in the DFT code, with the same PAW files. A threshold shift is the vacuum step of a blank, which is the same stack with a layer of HfO₂, less this stack's.", "check_against_measurements": "This method missed its check: for six elements, differences between mean shifts were 0.32 V off, where 0.25 was allowed and predicting no change gives 0.44. That supports a large change's direction, and not its size. The other quantities are unchecked. No measured shift was compared for Li. No measured shift was compared for Lu.", "limits": "There is no silicon channel, gate metal or fixed charge, and the layer was put at the interface by hand. The potentials have no explicit long-range electrostatics. PET-MAD's energies favour large dipoles more than r²SCAN's do, so it probably exaggerates differences between layers. The slab's free faces can set its gap. The melt's height is fixed by an assumed volume for each oxide, which the added thickness mostly repeats.", "note": "This is one small glass. Its step scatters from glass to glass by 0.6 to 1.2 V, depending on the layer, so only the mean of many is a prediction. A state's shares are as the DFT code divides it among the atoms, and another division would give other shares.", "zero_of_the_shifts": "The blank only adds HfO₂ to HfO₂, which should shift nothing, yet its vacuum step lies 0.26 ± 0.05 V from that of the stack with no layer, for an unknown cause. So the zero of these shifts is unsure by about that much, and those from the blank were mostly more negative than the measured ones.", "threshold_shift_of_all_cells_V": {"mean": -0.632, "standard_error": 0.084, "cells": 128, "mean_from_the_stack_with_no_layer": -0.367}, "r2SCAN": {"vacuum_step_hafnia_less_silica_eV": 0.937, "slab_gap_eV": 2.829, "highest_filled_state_shares": {"Si": 0.0, "O": 0.95, "Hf": 0.03, "Lu": 0.02, "Li": 0.0}, "lowest_empty_state_shares": {"Si": 0.32, "O": 0.61, "Hf": 0.01, "Lu": 0.02, "Li": 0.05}, "threshold_shift_V": -2.342, "largest_force_left_eV_per_angstrom": 0.243, "dopants": {"Li": {"effective_coordination_number": 3.26, "oxygen_bond_angstrom": 1.957, "share_of_its_oxygens_on_Si": 0.93, "share_of_its_oxygens_on_Hf": 0.33}, "Lu": {"effective_coordination_number": 5.48, "oxygen_bond_angstrom": 2.212, "share_of_its_oxygens_on_Si": 0.52, "share_of_its_oxygens_on_Hf": 0.62}}, "Si_O_Si_bridges": 40, "oxygens_on_one_Si": 16, "O_O_bonds": 0}, "structure_from_the_learned_potentials": {"cell_angstrom": [10.5, 10.5, 28.0], "elements": "Si O Si O O Si Si O Si O O O O Si O Si O O O O Si O Si O O Si Si Si O O O O Si O O Si O O O Si O O O Si O Si O O O O O O O Si Si O O O O O O O Si Si Si O Si O O Si O O O Hf O O O Hf Hf O Hf O O O O O O O O O O Hf O O O Hf O O O Hf O O O O O Hf O O O Hf O Hf O Hf Hf O Hf O O O O O Hf Hf O Hf Hf O O O Hf O Hf Hf O O Hf O O O Hf O Hf Hf Lu O O O Lu Lu Li Li O O Li O O Lu O Li", "tags": "0000110001101111111110100001111010101101010011010100110011100000000011001221112122121221222111111121221122212212212212111222111122122112212221111111111111111111", "positions_angstrom": [[4.75, 7.036, 8.674], [2.42, 5.132, 5.928], [0.911, 1.338, 6.193], [9.968, 1.146, 5.424], [7.434, 2.2, 12.315], [7.148, 5.51, 9.284], [4.015, 5.354, 6.306], [6.361, 6.863, 8.884], [9.177, 10.267, 5.857], [10.291, 7.566, 9.99], [5.667, 0.091, 11.817], [8.077, 5.046, 8.026], [0.591, 0.088, 12.425], [3.484, 9.334, 9.854], [6.051, 4.57, 10.022], [9.334, 6.78, 11.078], [0.95, 4.5, 10.515], [6.194, 7.148, 13.627], [4.308, 0.316, 9.33], [2.008, 9.041, 9.203], [2.033, 4.865, 9.395], [4.184, 5.686, 7.914], [0.49, 4.334, 12.081], [8.884, 2.545, 8.139], [4.571, 6.675, 5.517], [6.017, 2.934, 6.28], [1.333, 4.062, 6.521], [7.093, 0.79, 11.544], [9.85, 5.575, 12.12], [3.669, 7.851, 13.504], [3.085, 9.657, 11.382], [9.097, 10.41, 7.497], [0.477, 1.318, 11.329], [2.568, 8.235, 5.537], [1.938, 1.662, 10.706], [8.727, 3.839, 7.165], [8.576, 7.702, 12.114], [6.891, 1.224, 9.884], [7.56, 3.459, 6.076], [4.68, 6.571, 13.582], [10.188, 4.301, 6.528], [4.724, 3.159, 11.857], [1.618, 2.688, 5.687], [0.97, 7.788, 8.889], [1.801, 6.388, 8.915], [7.283, 2.383, 13.951], [4.386, 8.223, 7.613], [8.172, 10.23, 12.032], [6.209, 0.022, 7.532], [9.982, 0.981, 9.986], [0.701, 8.116, 7.355], [10.209, 9.089, 5.336], [10.491, 2.74, 12.132], [4.395, 1.36, 14.702], [6.171, 10.5, 5.902], [0.667, 1.459, 7.792], [8.247, 5.864, 10.358], [4.701, 5.745, 12.103], [4.24, 7.867, 9.979], [5.818, 1.536, 5.441], [7.659, 10.104, 5.327], [1.819, 3.884, 8.043], [4.148, 8.184, 5.991], [5.887, 1.155, 8.642], [1.2, 8.951, 6.051], [4.926, 4.071, 5.888], [9.696, 1.158, 8.383], [5.078, 9.391, 5.401], [4.306, 5.494, 14.718], [4.754, 4.526, 11.051], [1.77, 10.483, 6.062], [5.759, 2.565, 7.851], [6.67, 7.796, 18.975], [4.473, 2.59, 22.249], [0.473, 9.594, 20.661], [6.965, 4.3, 19.024], [7.287, 2.399, 16.936], [5.826, 9.592, 18.541], [7.139, 7.84, 21.146], [10.402, 6.944, 16.783], [4.476, 6.089, 22.248], [3.33, 0.841, 22.671], [9.83, 3.786, 17.486], [5.772, 7.838, 22.618], [3.536, 5.956, 17.703], [0.475, 6.092, 20.66], [5.724, 9.592, 20.662], [7.454, 6.037, 16.745], [0.52, 4.34, 22.615], [8.249, 2.59, 20.857], [8.252, 6.09, 20.855], [3.415, 4.244, 16.26], [9.017, 9.749, 15.457], [9.133, 9.079, 18.043], [4.638, 1.061, 18.625], [8.453, 7.936, 16.579], [1.28, 4.723, 13.397], [1.716, 0.803, 19.048], [8.58, 4.34, 22.668], [1.581, 6.176, 18.051], [5.721, 2.591, 20.662], [3.332, 7.841, 22.67], [2.277, 2.582, 17.06], [1.534, 7.925, 19.007], [0.47, 2.589, 20.658], [9.725, 2.589, 22.245], [3.329, 4.341, 22.673], [4.045, 9.097, 18.003], [5.771, 4.339, 22.618], [9.728, 9.589, 22.249], [7.177, 0.755, 18.91], [9.724, 6.089, 22.246], [0.523, 0.841, 22.618], [8.242, 4.159, 16.484], [1.888, 4.34, 21.145], [3.002, 9.591, 20.858], [3.122, 0.283, 17.508], [5.724, 6.09, 20.661], [6.911, 9.467, 16.814], [9.416, 4.768, 14.862], [1.587, 4.413, 19.018], [8.582, 0.842, 22.673], [4.475, 9.59, 22.247], [7.138, 0.84, 21.147], [0.896, 8.086, 13.786], [0.454, 9.639, 18.478], [8.3, 0.553, 16.874], [8.58, 1.962, 14.835], [2.999, 2.591, 20.86], [3.002, 6.089, 20.858], [5.996, 2.521, 18.536], [5.772, 0.842, 22.62], [1.888, 0.84, 21.143], [0.365, 6.238, 14.882], [4.992, 3.858, 17.397], [8.25, 9.591, 20.865], [1.89, 7.84, 21.144], [3.862, 2.868, 14.797], [8.581, 7.837, 22.672], [0.522, 7.842, 22.617], [7.137, 4.34, 21.144], [1.667, 5.322, 16.098], [2.402, 9.286, 13.228], [0.748, 2.639, 18.373], [7.892, 5.89, 13.587], [3.454, 4.58, 10.06], [5.96, 1.467, 14.266], [4.286, 0.403, 15.93], [3.915, 1.256, 11.604], [5.698, 5.94, 18.389], [10.165, 2.935, 14.345], [2.109, 1.947, 8.928], [3.399, 0.595, 13.581], [1.513, 9.778, 16.845], [6.62, 8.777, 12.383], [8.994, 7.318, 14.648], [6.954, 3.971, 14.243], [9.481, 9.278, 13.465], [9.957, 1.055, 17.852], [4.988, 3.936, 13.775]]}, "structure_after_r2SCAN": {"cell_angstrom": [10.5, 10.5, 28.0], "elements": "Si O Si O O Si Si O Si O O O O Si O Si O O O O Si O Si O O Si Si Si O O O O Si O O Si O O O Si O O O Si O Si O O O O O O O Si Si O O O O O O O Si Si Si O Si O O Si O O O Hf O O O Hf Hf O Hf O O O O O O O O O O Hf O O O Hf O O O Hf O O O O O Hf O O O Hf O Hf O Hf Hf O Hf O O O O O Hf Hf O Hf Hf O O O Hf O Hf Hf O O Hf O O O Hf O Hf Hf Lu O O O Lu Lu Li Li O O Li O O Lu O Li", "tags": "0000110001101111111110100001111010101101010011010100110011100000000011001221112122121221222111111121221122212212212212111222111122122112212221111111111111111111", "positions_angstrom": [[4.75, 7.036, 8.674], [2.42, 5.132, 5.928], [0.911, 1.338, 6.193], [9.968, 1.146, 5.424], [7.627, 2.285, 11.986], [7.182, 5.529, 9.299], [4.015, 5.354, 6.306], [6.361, 6.863, 8.884], [9.177, 10.267, 5.857], [10.3, 7.564, 9.97], [5.741, 0.209, 11.641], [8.077, 5.046, 8.026], [0.706, 0.229, 12.38], [3.479, 9.363, 9.888], [6.059, 4.585, 9.967], [9.334, 6.805, 11.107], [0.947, 4.558, 10.458], [6.236, 7.463, 13.347], [4.324, 0.368, 9.279], [2.016, 9.047, 9.213], [2.049, 4.894, 9.368], [4.184, 5.686, 7.914], [0.533, 4.42, 12.034], [8.884, 2.545, 8.139], [4.571, 6.675, 5.517], [6.017, 2.934, 6.28], [1.333, 4.062, 6.521], [7.194, 0.845, 11.378], [9.978, 5.694, 12.134], [3.691, 8.005, 13.444], [3.132, 9.762, 11.399], [9.097, 10.41, 7.497], [0.534, 1.432, 11.282], [2.568, 8.235, 5.537], [1.975, 1.775, 10.622], [8.727, 3.839, 7.165], [8.604, 7.798, 12.068], [7.042, 1.194, 9.721], [7.56, 3.459, 6.076], [4.775, 6.805, 13.372], [10.188, 4.301, 6.528], [4.779, 3.27, 11.84], [1.618, 2.688, 5.687], [0.97, 7.788, 8.889], [1.827, 6.404, 8.851], [7.5, 2.552, 13.601], [4.386, 8.223, 7.613], [8.257, 10.279, 11.873], [6.209, 0.022, 7.532], [10.02, 1.023, 9.976], [0.701, 8.116, 7.355], [10.209, 9.089, 5.336], [10.532, 2.834, 12.079], [4.668, 1.585, 14.492], [6.171, 10.5, 5.902], [0.667, 1.459, 7.792], [8.295, 5.871, 10.348], [4.695, 5.915, 11.941], [4.234, 7.894, 9.963], [5.818, 1.536, 5.441], [7.659, 10.104, 5.327], [1.819, 3.884, 8.043], [4.148, 8.184, 5.991], [5.887, 1.155, 8.642], [1.2, 8.951, 6.051], [4.926, 4.071, 5.888], [9.696, 1.158, 8.383], [5.078, 9.391, 5.401], [4.665, 5.709, 14.545], [4.78, 4.61, 11.004], [1.77, 10.483, 6.062], [5.759, 2.565, 7.851], [7.384, 8.145, 18.461], [5.123, 2.956, 21.844], [1.123, 9.96, 20.256], [7.546, 4.763, 18.606], [7.938, 2.997, 16.693], [6.481, 9.978, 18.182], [7.789, 8.206, 20.742], [10.498, 7.062, 16.716], [5.126, 6.455, 21.843], [3.98, 1.207, 22.266], [10.488, 4.482, 17.767], [6.422, 8.204, 22.214], [3.833, 6.395, 17.366], [1.125, 6.458, 20.256], [6.374, 9.958, 20.258], [7.556, 6.444, 16.327], [1.17, 4.706, 22.211], [8.899, 2.956, 20.453], [8.902, 6.456, 20.451], [3.719, 4.583, 16.109], [9.608, 10.007, 15.305], [9.611, 9.503, 17.859], [5.216, 1.331, 18.126], [8.804, 8.334, 16.488], [1.358, 4.755, 13.354], [2.308, 1.087, 18.63], [9.23, 4.706, 22.264], [1.831, 6.428, 17.849], [6.371, 2.957, 20.257], [3.982, 8.207, 22.265], [2.586, 2.96, 16.629], [2.026, 8.289, 18.598], [1.12, 2.955, 20.253], [10.375, 2.955, 21.84], [3.979, 4.707, 22.269], [4.74, 9.167, 17.77], [6.421, 4.705, 22.213], [10.378, 9.955, 21.844], [7.748, 1.178, 18.527], [10.374, 6.455, 21.841], [1.173, 1.207, 22.213], [8.798, 4.796, 16.912], [2.538, 4.706, 20.74], [3.652, 9.957, 20.454], [3.698, 0.226, 17.239], [6.374, 6.456, 20.256], [7.384, 9.974, 16.402], [9.579, 4.944, 14.993], [2.413, 4.658, 18.671], [9.232, 1.208, 22.268], [5.125, 9.956, 21.843], [7.788, 1.206, 20.742], [1.018, 8.207, 13.572], [0.946, 9.992, 18.088], [8.811, 1.01, 16.404], [8.768, 1.977, 14.457], [3.649, 2.957, 20.455], [3.652, 6.455, 20.454], [6.47, 2.897, 18.165], [6.422, 1.208, 22.215], [2.538, 1.206, 20.739], [0.5, 6.385, 14.698], [5.333, 4.283, 17.29], [8.9, 9.957, 20.46], [2.54, 8.206, 20.74], [4.305, 3.112, 14.762], [9.231, 8.203, 22.268], [1.172, 8.208, 22.212], [7.787, 4.706, 20.74], [1.96, 5.714, 15.86], [2.487, 9.504, 13.32], [1.304, 2.958, 18.077], [7.718, 6.14, 14.111], [3.468, 4.597, 10.023], [6.204, 1.63, 13.974], [4.683, 0.462, 15.601], [3.974, 1.374, 11.488], [5.919, 6.423, 18.026], [10.271, 3.196, 14.27], [2.143, 1.991, 8.866], [3.506, 0.907, 13.477], [2.031, 9.979, 16.387], [6.871, 8.813, 12.138], [9.206, 7.587, 14.569], [7.168, 4.123, 13.741], [9.62, 9.392, 13.286], [10.5, 1.502, 17.356], [5.258, 4.118, 13.59]]}, "run_times": ["melt and quench of 2 cells with the learned potential PET-MAD, 64 runs (160 atoms): 1,886 to 5,383 s each on 4 vCPUs (AMD EPYC, Intel Xeon).", "r²SCAN relaxation, 128 runs (160 atoms): 102 to 1,441 s each on 16 vCPUs (AMD EPYC, Intel Xeon).", "HSE06 single point, 4 runs (160 atoms): 375 to 519 s each on 16 vCPUs (AMD EPYC)."]}